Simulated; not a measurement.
{"formula": "Cd4SeS3", "space_group": "R3m", "property": "point defect", "of": {"defect": "Se on S's site", "site": ["S", "3a", 0, 0, 0.5582]}, "method": {"name": "HSE06 supercell at one k-point, with the atoms held where r²SCAN+rVV10 left them after a search in PBEsol, and corrected for its size", "program": "VASP 6.6.1, with our DFT code for the band gap and the permittivities, and pydefect 0.10.1 for the correction", "known_error": "This sort of defect wasn't checked systematically, but donors' levels deeper than 0.1 eV were 0.3 eV from measured ones on average, and anion vacancies' 0.5 eV."}, "notes": ["VASP then ran HSE06 on one of the defect's structures and on the perfect cell, with the atoms held. Those are the states that were stable in r²SCAN or might become so, and the hybrid hasn't tested any other charge. The valence-band top is the perfect cell's highest level, moved by r²SCAN's step from its k-point to the true top, and the gap of 1.7 eV is HSE06's by our DFT code.", "An electron that might trap itself beside it wasn't sought. Only the nearest neighbours are listed, so longer bonds may be left out.", "The remaining notes are on the crystal's structure and ground state.", "The gap in r²SCAN+rVV10 is typically 20 to 30% too narrow, by our tests."], "caution": "Some of these results are doubtful; see the notes after them.", "structure": {"cell": {"a": 4.179, "c": 40.993}, "sites": [["Cd", "3a", 0, 0, 0], ["Cd", "3a", 0, 0, 0.2447], ["Cd", "3a", 0, 0, 0.4964], ["Cd", "3a", 0, 0, 0.7481], ["Se", "3a", 0, 0, 0.3091], ["S", "3a", 0, 0, 0.0617], ["S", "3a", 0, 0, 0.5582], ["S", "3a", 0, 0, 0.8099]], "relaxed_in": "r²SCAN+rVV10", "starting_structure": "a calculated one from the Alexandria database"}, "values": {"host_band_gap_eV": 1.71, "stable_charges": [0], "transition_levels": []}, "ground_state": {"method": "r²SCAN+rVV10", "program": "our DFT code", "energy_above_hull_meV_per_atom": 7, "magnetic_order": "none"}, "notes_on_the_results": {"notes": ["Charges from +2 to −2 were calculated, in a supercell of 56 atoms whose images lie 11.1 Å apart. There, at one mean-value k-point, away from Γ, VASP relaxed 17 defect structures with PBEsol, and then, with r²SCAN+rVV10, the best at each charge that the defect held. A relaxation stops, often at its first step in the second functional, once it is predicted to gain under 4 meV more in the first or 8 meV in the second, and that gain is counted. One that runs out of steps may have up to 50 meV left. The size correction (after Kumagai and Oba) uses a static permittivity of 9.2. Of three sites it is on the one that is lowest at a charge of 0, by 0.00 and 0.00 eV in PBEsol. Its other charges were started only there, and on another site its levels may differ.", "The defect is neutral at every Fermi level, with no level found in the gap. No positive state was found to be stable in the gap. No negative state was found to be stable in the gap.", "Counting from the valence-band top, the study from r²SCAN+rVV10's energies, in the same gap, has no level in the gap.", "At a charge of 0, it has 4 Cd at 2.63 Å, where S had 4 Cd at 2.54 Å.", "The remaining notes are on the crystal's structure and ground state.", "Another structure of this formula, one from Alexandria in space group Pmn2_1, lies 5 meV per atom below the crystal."]}, "run_times": {"this_property": ["Our DFT code, r²SCAN single point, 2 runs (8 atoms): 6 s (64 k-points) and 13 s (196 k-points) on 4 vCPUs (AMD EPYC).", "Our DFT code, r²SCAN single point with band energies, 3 runs (8 atoms): from 8 s (64 k-points, bands at 7 k-points) to 15 s (64 k-points, bands at 41 k-points) on 4 vCPUs (AMD EPYC), summing to 33 s.", "Our DFT code, HSE06 single point (8 atoms, 100 k-points): 40 s on 16 vCPUs (AMD EPYC).", "Our DFT code, r²SCAN DFPT Γ-point phonons, permittivity and Born charges with their ground state (8 atoms, 128 k-points, 432-point k-mesh for the density and further k-points of its own for the field's response): 83 s on 16 vCPUs (AMD EPYC).", "pydefect, finite-size charge corrections, 14 runs: 2 s each on 4 vCPUs (AMD EPYC), summing to 28 s.", "Its runs, timed or not, include those on the perfect crystal, and the semilocal search for the defect's structures."]}}